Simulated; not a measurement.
{"guest": "Ge", "face": "NiAl(100)", "about": "Ge in place of Ni, from the face inwards. That bears on whether it gathers at the face of a growing film of NiAl, or is buried in it. The face was cut from the crystal with a = 2.88 Å, with Al outermost.", "method": "Plane-wave PAW DFT in VASP 6.6.1, with its usual datasets at 450 eV. rev-vdW-DF2 made the structures, from the proposals of the learned potential PET-MAD. RPBE, BEEF-vdW and r²SCAN+rVV10 are single points on those, with all lengths scaled to each one's own lattice. The face is an ideal one, in a small cell with no other defect, and energies are electronic unless they say otherwise. The slab is Al40Ni32, 11.5 Å thick with its lowest 24 atoms held, in a cell of 0.66 nm² by 25 Å. Its k-mesh is 3×3 for structures and 4×4 shifted for energies, which are extrapolated from a Gaussian smearing of 0.2 eV, and have a dipole correction. The slab's runs have no spin, and each state was tested for a magnet from one start in rev-vdW-DF2. Against rev-vdW-DF2's, lengths are +1.3% in RPBE, +0.7% in BEEF-vdW, -0.7% in r²SCAN+rVV10. The guest is counted from solid Ge, and the atom that it replaces from ferromagnetic solid Ni, which needn't be in equilibrium with this compound.", "search": "One Ni atom was replaced in each of 2 of its planes. At each site, PET-MAD relaxed 32 starts up to 1.5 Å off the site, and DFT the lowest one or two that stayed within 2.4 Å of it and left the other atoms on theirs. Any structure in which whole planes of the film had slid was set aside, even if lower, since these values are for the unfaulted film. The guest may be lower between the atoms, on top of the face, or where a neighbour has filled the site, none of which is sought here, and nor is any barrier.", "known_errors": ["Our check against measurements, mostly quoted ones, had only lone atoms in pure metals, with no halogen and only two on a lattice site. It added the interstitials' zero-point energies. For the deepest H's energy against the enthalpy of solution in the bulk, in 14 cases (H), rev-vdW-DF2 was off by a mean 0.11 eV (24% of their mean size), and by 21% in the changes between them, which met our mark. The first figure is 42% in RPBE, 52% in BEEF-vdW and 23% in r²SCAN+rVV10. For the face's state against the deepest, beside the enthalpy of segregation, in 15 cases (C, S, Si and H), rev-vdW-DF2 was off by a mean 0.29 eV (23% of their mean size), and by 56% in the changes between them, which missed our mark. The first figure is 25% in RPBE, 25% in BEEF-vdW and 30% in r²SCAN+rVV10. Those on a lattice site were off by 0.70 eV (50%) and 0.75 eV (79%), against measurements that we had marked beforehand as weak.", "In random samples, the differences between a case's states and tops moved by a mean 0.01 eV (1% of their mean size) and at most 0.10 eV, in 174 cases, with two more k-points each way in rev-vdW-DF2. Lone atoms' formation energies then moved by a mean 0.01 eV (1% of their mean size) and at most 0.14 eV, in 171 cases. The Bader charges' grid wasn't tested.", "Our DFT code, a second code with its own datasets, differed on the energies between states and tops by a mean 0.02 eV (1% of their mean size) and at most 0.14 eV, in 122 cases, and in r²SCAN+rVV10 by a mean 0.02 eV (1% of their mean size) and at most 0.15 eV, in 122 cases. It didn't repeat the formation energies.", "On lattice sites, a larger slab moved those differences in rev-vdW-DF2 by a mean 0.11 eV (13% of their mean size) and at most 0.53 eV, in 18 cases, and the formation energies by a mean 0.09 eV (5% of their mean size) and at most 0.59 eV, in 20 cases.", "Between the atoms, a larger slab moved those differences in rev-vdW-DF2 by a mean 0.08 eV (4% of their mean size) and at most 0.37 eV, in 9 cases, and the formation energies by a mean 0.05 eV (4% of their mean size) and at most 0.20 eV, in 9 cases.", "With three times the starts, on the same potential, 1 of 119 states and 1 of 15 tops were new or over 0.05 eV lower."], "sites": [{"site_under_the_outermost_atoms_Å": 1.4, "the_guest_lies": "in the site", "formation_energy_eV": {"rev-vdW-DF2": 2.24, "RPBE": 2.2, "BEEF-vdW": 2.27, "r²SCAN+rVV10": 2.48, "range": "0.28 eV, 12% of their mean size", "signs": "agree"}, "energy_over_that_at_4.3_Å_eV": {"rev-vdW-DF2": -0.3, "RPBE": -0.27, "BEEF-vdW": -0.3, "r²SCAN+rVV10": -0.23, "range": "0.07 eV, 25% of their mean size", "signs": "agree"}, "in_rev-vdW-DF2": {"move_off_the_site_Å": 0.13, "height_over_the_clean_face's_outermost_atoms_Å": -1.46, "nearest_neighbours_Å": {"Al": [2.57, 2.6, 2.6, 2.64, 2.64, 2.64, 2.64, 2.65], "Ni": [2.67, 2.76, 2.77, 2.95, 2.96]}, "bader_charge_e": -1.44, "largest_move_of_a_film_atom_Å": 0.27, "it_and_its_neighbours_Å": "Ge 0.00 0.00 -1.46; Al 0.00 2.14 -2.89; Al -2.19 -0.10 -2.87; Al 2.19 -0.10 -2.86; Al 0.00 -2.24 -2.85; Al -2.04 -0.10 0.22; Al 2.04 -0.10 0.22; Al 0.00 2.00 0.27; Al 0.00 -2.08 0.18; Ni 0.00 -0.07 -4.13; Ni -1.99 1.91 -1.35; Ni 2.00 1.91 -1.35; Ni -2.04 -2.13 -1.34; Ni 2.05 -2.13 -1.34"}}, {"site_under_the_outermost_atoms_Å": 4.3, "the_guest_lies": "in the site", "formation_energy_eV": {"rev-vdW-DF2": 2.54, "RPBE": 2.48, "BEEF-vdW": 2.57, "r²SCAN+rVV10": 2.71, "range": "0.23 eV, 9% of their mean size", "signs": "agree"}, "in_rev-vdW-DF2": {"move_off_the_site_Å": 0.19, "height_over_the_clean_face's_outermost_atoms_Å": -4.11, "nearest_neighbours_Å": {"Ni": [2.54, 2.88, 2.88, 2.88, 2.88, 3.09], "Al": [2.63, 2.63, 2.63, 2.63, 2.64, 2.64, 2.64, 2.64]}, "bader_charge_e": -1.3, "largest_move_of_a_film_atom_Å": 0.33, "it_and_its_neighbours_Å": "Ge 0.00 0.00 -4.11; Ni 0.00 0.00 -1.57; Al 0.00 -2.22 -2.70; Al 2.22 0.00 -2.70; Al -2.22 0.00 -2.70; Al 0.00 2.22 -2.70; Al 0.00 -2.08 -5.75; Al -2.08 0.00 -5.75; Al 0.00 2.08 -5.75; Al 2.08 0.00 -5.75; Ni 2.03 -2.03 -4.24; Ni -2.03 2.03 -4.24; Ni -2.03 -2.03 -4.24; Ni 2.03 2.03 -4.24; Ni 0.00 0.00 -7.20"}}], "doubts": ["Some of these results are doubtful; see the notes after them."], "notes_on_the_results": {"doubts": ["The clean slab may be a magnet, as its test with spin gave no usable energy.", "The state at 1.4 Å isn't the lowest that was found. A structure with the guest over 2.4 Å from the site lies 2.48 eV lower, in rev-vdW-DF2 on the structures' mesh, and such structures weren't sought for themselves.", "The state at 4.3 Å may be a magnet, as its test with spin gave no usable energy."]}, "run_times": ["rev-vdW-DF2 single points on a crystal at several volumes in VASP, 3 runs (1 to 2 atoms): 356 to 756 s each on 16 vCPUs (AMD EPYC).", "RPBE single points on a crystal at several volumes in VASP, 3 runs (1 to 2 atoms): 28 to 41 s each on 16 vCPUs (AMD EPYC).", "BEEF-vdW single points on a crystal at several volumes in VASP, 3 runs (1 to 2 atoms): 380 to 414 s each on 16 vCPUs (AMD EPYC).", "r²SCAN+rVV10 single points on a crystal at several volumes in VASP, 3 runs (1 to 2 atoms): 86 to 207 s each on 16 vCPUs (AMD EPYC).", "a search with the learned potential PET-MAD, 3 runs (72 atoms): 48 to 81 s each on 16 vCPUs (AMD EPYC, Intel Xeon).", "rev-vdW-DF2 relaxation of a slab in VASP, with the learned potential PET-MAD choosing the steps, 5 runs (72 atoms): 341 to 621 s each on 16 vCPUs (AMD EPYC, Intel Xeon).", "rev-vdW-DF2 single point on a slab in VASP, with Bader's charges by critic2, 3 runs (72 atoms): 515 to 675 s each on 16 vCPUs (AMD EPYC, Intel Xeon).", "RPBE, BEEF-vdW and r²SCAN+rVV10 single points on a slab in VASP, 3 runs (72 atoms): 2,121 to 3,440 s each on 16 vCPUs (AMD EPYC, Intel Xeon).", "rev-vdW-DF2 test for spin in VASP, 3 runs (72 atoms): 5,121 to 6,489 s each on 16 vCPUs (AMD EPYC, Intel Xeon)."]}